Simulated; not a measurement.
{"formula": "MnTiO3", "space_group": "R3c", "property": "orbital make-up of the electronic states", "method": {"name": "r²SCAN+U (U = 1.7 eV on Mn and 1.4 eV on Ti), with Löwdin's projections of the states", "program": "our DFT code", "known_error": "In our tests on eleven compounds of Cr to Ni, VASP's U, which acts on other orbitals than our DFT code's, gave the d states 1 to 9 points more of the valence edge, in one made the lowest empty state another band's, and moved the d states' centre up by up to 0.4 eV and the anion's p down by up to 0.6 in the five where those were compared, while another choice of orbitals often changes a share by 10 to 60% of itself."}, "notes": ["Our DFT code projects the states on free atoms' orbitals, made orthogonal by Löwdin's method, and our own script averages over energy, so counts and shares are approximate.", "A shell's centre is the mean energy of the middle 80% of its filled states, over all its element's atoms, and its marks are the means around their 10% and 90% points. Its count includes its share of the bonds, so a formally empty shell has one too.", "What a shell has below the lowest energy that is counted, as in the 2s bands of N, O and F, is left out, so its count can be short.", "Energies are from the valence-band top, and states are counted down to −12 eV. A shell may have gaps between its marks, so its centre is a mean and needn't be a level. Weight in a distant band can pull a mark far out, and the centre too.", "The U lowers the filled states of the shell that it acts on and raises the empty ones, so these figures depend on its size.", "The shares of the highest filled and the lowest empty state are means over any states that are degenerate with them. Those within 0.3 eV can differ, since a flatter band nearby can outweigh that state.", "The rest of the states lies in shells that aren't named, such as most elements' outer s, or in no orbital, as between the atoms. Most metals' empty p shells aren't projected on, so their neighbours' counts and shares take in part of that weight.", "The remaining notes are on the crystal's structure and ground state.", "The measured crystal that matches it was made under high pressure, and may be only metastable at normal pressure.", "A real form can lie above another if it is made at high pressure or temperature. DFT can also misrank two forms, as r²SCAN puts rutile above anatase, and hcp Co above bcc.", "In our tests on oxides of divalent Mn or Ni, the gap in r²SCAN with a U was mostly too narrow, by up to 1.8 eV.", "r²SCAN+U can choose the wrong magnetic order, or give one to a crystal that really has none."], "caution": "The crystal's structure or ground state is in some doubt; see the notes after the results.", "structure": {"cell": {"a": 5.203, "c": 13.777}, "sites": [["Mn", "6a", 0, 0, 0], ["Ti", "6a", 0, 0, 0.2219], ["O", "18b", 0.0568, 0.342, 0.2851]], "relaxed_in": "r²SCAN+U (U = 1.7 eV on Mn and 1.4 eV on Ti)", "starting_structure": "a measured one from the Crystallography Open Database"}, "values": {"filled_shells": {"Mn 3d": {"electrons_per_atom": 5.2, "centre_eV": -2.24, "lower_mark_eV": -4.8, "upper_mark_eV": -0.2}, "Ti 3d": {"electrons_per_atom": 1.9, "centre_eV": -4.27, "lower_mark_eV": -5.7, "upper_mark_eV": -1.6}, "O 2p": {"electrons_per_atom": 5.0, "centre_eV": -3.62, "lower_mark_eV": -5.5, "upper_mark_eV": -1.5}}, "shares_within_0.3_eV_of_the_valence_band_top_percent": {"Mn 3d": 51, "O 2p": 42, "Ti 3d": 5, "the rest": 3}, "shares_within_0.3_eV_of_the_conduction_band_bottom_percent": {"Ti 3d": 85, "O 2p": 9, "Mn 3d": 3, "the rest": 3}, "shares_of_the_highest_filled_state_percent": {"Mn 3d": 50, "O 2p": 44, "Ti 3d": 3, "the rest": 3}, "shares_of_the_lowest_empty_state_percent": {"Ti 3d": 88, "O 2p": 7, "Mn 3d": 3, "the rest": 2}}, "ground_state": {"method": "r²SCAN+U", "program": "our DFT code", "energy_above_hull_meV_per_atom": 37, "magnetic_order": "antiferromagnetic"}, "notes_on_the_results": {"notes": ["The remaining notes are on the crystal's structure and ground state.", "The crystal lies 37 meV per atom above another structure of this formula, a measured one (COD 9007384) in space group R-3."]}, "run_times": {"this_property": ["Our DFT code, r²SCAN+U single point with density of states (10 atoms, 6×6×6 k-mesh, 13×13×13 k-mesh for the density of states, spin-polarised): 74 s on 16 vCPUs (AMD EPYC)."]}}